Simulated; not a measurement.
{"formula": "Nb2RuPtSn2", "space_group": "I-42d", "property": "piezoelectric response", "method": {"name": "r²SCAN, from the Berry phases and stresses of strained cells, the Born charges and the vibrations at Γ, at 0 K", "program": "dft", "known_error": "In our tests of r²SCAN on three crystals like wurtzite, d₃₃ was 2 to 20% from the measured one, and a soft crystal's coefficients, or those whose electrons' and atoms' parts largely cancel, can be much further off."}, "notes": ["The coefficients are the independent ones of one domain, in Voigt's notation, with x along a and y in the plane of a and b. e is for a held strain, and d for a free crystal. Both change sign in the inverted crystal.", "The values leave out spin–orbit coupling.", "The remaining notes are on the crystal's structure and ground state.", "In an intermetallic compound, boride, carbide or silicide of a transition metal, the gap in r²SCAN can be too wide as well as too narrow."], "structure": {"cell": {"a": 6.215, "c": 12.394}, "sites": [["Nb", "8d", 0.241, 0.25, 0.125], ["Ru", "4a", 0, 0, 0], ["Pt", "4b", 0, 0, 0.5], ["Sn", "8d", 0.7531, 0.25, 0.125]], "relaxed_in": "r²SCAN", "starting_structure": "a calculated one from the Open Quantum Materials Database"}, "values": {"largest_longitudinal_e_C_per_m2": 1.24, "largest_longitudinal_d_pC_per_N": 8.5, "largest_shear_d_pC_per_N": 16.3, "size_of_hydrostatic_d_pC_per_N": 0.0, "largest_longitudinal_g_mV_m_per_N": 27.8, "largest_thickness_coupling_k2_percent": 1.9, "largest_shear_thickness_coupling_k2_percent": 5.4, "largest_clamped_film_e31f_C_per_m2": 1.34, "largest_harvesting_figure_GPa": 6.0, "e_C_per_m2": {"e14": 1.03, "e36": 1.16}, "d_pC_per_N": {"d14": 14.1, "d36": 16.3}, "elastic_constants_GPa": {"C11": 260, "C12": 129, "C13": 129, "C33": 262, "C44": 73.4, "C66": 71.2}}, "ground_state": {"method": "r²SCAN", "program": "dft", "energy_above_hull_meV_per_atom": 0, "magnetic_order": "none"}, "notes_on_the_results": {"notes": ["The longitudinal e is largest in size along (x, y, z) = (0.58, 0.58, 0.58), at +1.24 C/m². Of that, +0.50 comes from the electrons with the atoms held, and +0.74 from the atoms' shifts.", "A plate's most nearly longitudinal thickness vibration has a coupling k² of up to 1.9%, with the plate's normal along (x, y, z) = (0.58, 0.58, 0.57). Along it, the static permittivity with the cell held is 33.0, and the stiffness against stretching is 270 GPa. A shear thickness vibration's k² is up to 5.4%, with the normal along (x, y, z) = (0.71, 0.00, 0.70). Its motion is along (x, y, z) = (0.00, 1.00, 0.00), with an e of 1.10 C/m² in size and a stiffness at zero field of 72.3 GPa. The static permittivity along that normal is 33.1.", "In a film that its substrate holds in the plane, the transverse coefficient e₃₁,f, which is the charge on its faces for a stretch in the plane, is up to 1.34 C/m² in size, with the film's normal along (x, y, z) = (0.47, 0.47, 0.75). With that normal, e₃₁,f is −1.34 C/m² for a stretch along (x, y, z) = (0.71, −0.71, 0.00), against −0.66 for one across that. Of the −1.34, −0.52 comes from the electrons with the atoms held, and −0.82 from the atoms' shifts, to which the vibration at 213 cm⁻¹ (39% Nb, 37% Ru, 13% Pt and 12% Sn, by kinetic energy) gives −0.55. The harvesting figure e₃₁,f²/ε is up to 6.0 GPa, with the normal along (x, y, z) = (0.48, 0.48, 0.74), where the film's relative permittivity is 34.1.", "In size, the largest longitudinal d is 8.5 pC/N, along (x, y, z) = (0.58, 0.58, 0.58). The largest voltage coefficient g of a plate with electrodes on its faces, which is d over the free crystal's permittivity, both along its normal, is 27.8 mV m/N, along (x, y, z) = (0.58, 0.58, 0.57). The largest shear coefficient of any cut is 16.3 pC/N in size, with the field along c, and the shear in the plane normal to the field. The crystal isn't polar, so an equal pressure on all sides gives no polarisation."]}, "run_times": {"this_property": ["r²SCAN DFPT Γ-point phonons, permittivity and Born charges with their ground state (12 atoms, 144 k-points, 9×9×9 k-mesh for the density and further k-points of its own for the field's response): 2.7 min on 16 vCPUs (AMD EPYC).", "r²SCAN single point with Berry-phase polarisation (12 atoms, 8×8×8 k-mesh): 46 s on 4 vCPUs (AMD EPYC).", "r²SCAN single point with Berry-phase polarisation, 4 runs (12 atoms, 8×8×8 k-mesh): 23 to 34 s each on 16 vCPUs (AMD EPYC), summing to 2.0 min.", "Together these used 78 vCPU-minutes."]}}